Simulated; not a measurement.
{"formula": "LaB2O4F", "space_group": "Pbca", "property": "refractive index and optical absorption", "method": {"name": "r²SCAN by independent particles, moved to HSE06's gap, without excitons, local fields, phonons or spin–orbit coupling", "program": "dft", "known_error": "In our tests on 54 crystals with direct gaps over 1.2 eV, it missed the refractive index measured below the gap by 3% on average, while Abbe numbers were about a quarter too high, and absorption near the edge was often only half the measured."}, "notes": ["r²SCAN misplaces the f levels of La, so the transitions from or to them are unreliable.", "The onsets share the error of HSE06's gap. In our tests on 19 crystals other than halides to which it gave over 6 eV, HSE06 missed the measured gap, mostly an edge of absorption, by 0.65 eV on average, and was usually too narrow.", "The remaining notes are on the crystal's structure and ground state.", "The gap in r²SCAN is typically 20 to 30% too narrow, by our tests."], "structure": {"cell": {"a": 7.324, "b": 8.245, "c": 12.676}, "sites": [["La", "8c", 0.2479, 0.1134, 0.0234], ["B", "8c", 0.1543, 0.66, 0.3274], ["B", "8c", 0.2392, 0.5899, 0.7286], ["O", "8c", 0.0732, 0.6032, 0.4139], ["O", "8c", 0.1907, 0.6729, 0.8202], ["O", "8c", 0.2063, 0.5702, 0.2407], ["O", "8c", 0.2281, 0.6435, 0.6305], ["F", "8c", 0.0689, 0.1342, 0.4505]], "relaxed_in": "r²SCAN", "starting_structure": "a calculated one from the Materials Project"}, "values": {"refractive_index_at_long_wavelengths": 1.66, "electronic_permittivity": 2.76, "refractive_index_at_589_nm": 1.67, "refractive_index_at_589_nm_by_polarisation": {"along a": 1.62, "along b": 1.69, "along c": 1.7}, "birefringence_at_long_wavelengths": 0.077, "birefringence_at_589_nm": 0.08, "abbe_number": 73, "onset_of_direct_absorption_at_1_per_μm_eV": 7.71, "onset_above_band_gap_eV": 0.06, "onset_of_direct_absorption_at_10_per_μm_eV": 7.85, "direct_absorption_at_589_nm_per_μm": 0, "efficiency_of_an_ideal_solar_cell_0.5_μm_thick_by_direct_absorption_percent": 0.0}, "ground_state": {"method": "r²SCAN", "program": "dft", "energy_above_hull_meV_per_atom": 17, "magnetic_order": "none"}, "notes_on_the_results": {"notes": ["Every transition is moved up by 1.77 eV, which makes the least direct gap 7.65 eV, as in HSE06. That is also its band gap.", "The transition across r²SCAN's least direct gap, at Γ, is weak: its Kane energy 2|p|²/m is 0.14 eV, as a mean over polarisations (0.10 along a, 0.19 along b and 0.11 along c). Several states lie at each end, and the Kane energy is summed over those at one end. The first transition at that point whose mean Kane energy is 1 eV or more lies 0.67 eV higher.", "The polarisations' onsets lie close together: their spread, from where one reaches 1 per μm to where all do, is 0.05 eV.", "Up to 15 eV, the mean ε₂, smoothed, has peaks of 1.3 at 8.1 eV and 4.0 at 11.7 eV."]}, "run_times": {"this_property": ["HSE06 single point with band energies (64 atoms, 8 k-points, bands at 4 k-points): 44 s on 32 vCPUs (AMD EPYC).", "r²SCAN single point with independent-particle optics, 2 runs (64 atoms, 24 k-points): 41 s (1 k-point for the optics, 217 empty bands) and 14 min (280 empty bands) on 16 vCPUs (AMD EPYC).", "Together these used 4.4 vCPU-hours."]}}